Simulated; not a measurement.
{"material": "amorphous SiO₂/largely crystalline HfO₂ with an oxide layer of 75% Ta and 25% Nb", "family": "dipole layers between amorphous silica and largely crystalline hafnia", "design": {"dopant": "Ta", "codopant": "Nb", "share": 25}, "added_cations_1e14_per_cm2": {"Nb": 1.81, "Ta": 5.44}, "method": "Learned potentials made this structure. NEP89 quenched the two films, and PET-MAD relaxed them, and then, with every mass set to 25 u, melted the middle of the stack at 5000 K, held it at 3200 K for 4.5 ps, cooled it to 1400 K in 9 ps and then to 100 K, and relaxed it. r²SCAN at 500 eV (PAW, Γ point, dipole correction) then relaxed it for up to 12 steps, towards 0.12 eV/Å. Atoms tagged 0 stayed where the potentials put them, and those tagged 2 moved as one body. The undoped stacks' and crystalline oxides' values were calculated beforehand in the DFT code, with the same PAW files. A threshold shift is the vacuum step of a blank, which is the same stack with a layer of HfO₂, less this stack's.", "check_against_measurements": "This method missed its check: for six elements, differences between mean shifts were 0.32 V off, where 0.25 was allowed and predicting no change gives 0.44. That supports a large change's direction, and not its size. The other quantities are unchecked. No measured shift was compared for Nb.", "limits": "There is no silicon channel, gate metal or fixed charge, and the layer was put at the interface by hand. The potentials have no explicit long-range electrostatics. PET-MAD's energies favour large dipoles more than r²SCAN's do, so it probably exaggerates differences between layers. The slab's free faces can set its gap. The melt's height is fixed by an assumed volume for each oxide, which the added thickness mostly repeats.", "note": "This is one small glass. Its step scatters from glass to glass by 0.6 to 1.2 V, depending on the layer, so only the mean of many is a prediction. A state's shares are as the DFT code divides it among the atoms, and another division would give other shares.", "zero_of_the_shifts": "The blank only adds HfO₂ to HfO₂, which should shift nothing, yet its vacuum step lies 0.26 ± 0.05 V from that of the stack with no layer, for an unknown cause. So the zero of these shifts is unsure by about that much, and those from the blank were mostly more negative than the measured ones. This layer's mean shift is negative from the blank and positive from the stack with no layer, so the calculation doesn't show which way it moves a threshold.", "threshold_shift_of_all_cells_V": {"mean": -0.196, "standard_error": 0.076, "cells": 127, "mean_from_the_stack_with_no_layer": 0.067}, "r2SCAN": {"vacuum_step_hafnia_less_silica_eV": -2.162, "slab_gap_eV": 3.525, "highest_filled_state_shares": {"O": 0.96, "Si": 0.0, "Hf": 0.04, "Nb": 0.0, "Ta": 0.0}, "lowest_empty_state_shares": {"O": 0.32, "Si": 0.0, "Hf": 0.05, "Nb": 0.51, "Ta": 0.12}, "threshold_shift_V": 1.414, "largest_force_left_eV_per_angstrom": 0.786, "dopants": {"Nb": {"effective_coordination_number": 4.39, "oxygen_bond_angstrom": 1.875, "share_of_its_oxygens_on_Si": 0.0, "share_of_its_oxygens_on_Hf": 0.56}, "Ta": {"effective_coordination_number": 4.7, "oxygen_bond_angstrom": 1.919, "share_of_its_oxygens_on_Si": 0.15, "share_of_its_oxygens_on_Hf": 0.58}}, "Si_O_Si_bridges": 45, "oxygens_on_one_Si": 6, "O_O_bonds": 0}, "structure_from_the_learned_potentials": {"cell_angstrom": [10.5, 10.5, 30.0], "elements": "O Si Si O Si Si O O O O O O O O Si Si O Si O O Si O Si O O O O O O O O O Si Si Si Si O Si O O O O O O O O O Si Si Si O O Si O Si Si Si O O Si O Si O O O O O O O O Si O O O O Hf O Hf Hf O O Hf O O Hf O O O O O O O O O Hf O O O O Hf Hf O Hf Hf Hf O O Hf O Hf O O Hf Hf Hf O Hf O Hf Hf O Hf O O O O O O O O O O O O Hf O O Hf O O Hf Hf O O Nb O O Ta O O O O O Ta O Nb O O O Ta O O O O O O O O Ta Ta Ta O", "tags": "0011110101001001111010101000011110000011100111111000010001011110000010012121122121112112222211121212122112222122222112121111111221211112222112121111111111111111111111111111", "positions_angstrom": [[3.792, 8.636, 7.766], [7.759, 6.128, 6.033], [9.742, 1.06, 9.49], [8.023, 9.298, 11.828], [0.067, 8.67, 9.04], [2.059, 9.52, 11.188], [2.529, 9.743, 5.837], [3.999, 5.138, 9.919], [0.84, 8.974, 7.64], [9.685, 7.323, 9.116], [9.82, 1.981, 8.168], [0.315, 0.647, 6.148], [1.078, 8.606, 10.29], [5.934, 2.507, 5.742], [5.158, 8.145, 8.507], [7.503, 0.205, 11.31], [8.391, 3.496, 11.749], [3.176, 1.132, 9.185], [4.245, 1.381, 12.302], [5.305, 6.587, 8.125], [0.625, 1.395, 12.086], [7.894, 6.068, 7.644], [4.752, 5.144, 11.342], [7.062, 10.428, 5.697], [6.52, 2.934, 9.847], [6.581, 5.103, 5.585], [7.075, 1.338, 7.894], [5.059, 8.904, 5.459], [7.426, 7.683, 5.624], [5.003, 8.231, 10.107], [3.063, 8.579, 11.986], [6.187, 0.344, 10.331], [7.463, 4.055, 10.57], [0.003, 4.905, 6.172], [1.467, 10.311, 6.921], [2.9, 5.617, 5.966], [6.392, 8.9, 7.764], [5.436, 4.038, 6.05], [4.059, 3.915, 12.127], [4.481, 6.507, 12.114], [8.465, 1.191, 10.443], [0.161, 3.307, 6.018], [8.515, 2.015, 5.846], [6.35, 5.085, 11.131], [7.921, 2.248, 17.266], [0.451, 1.517, 10.46], [3.046, 2.457, 10.128], [8.384, 2.547, 13.051], [6.106, 1.505, 9.167], [7.073, 1.446, 6.276], [10.377, 5.223, 7.77], [4.625, 1.343, 8.474], [3.629, 8.592, 6.13], [8.582, 4.876, 9.737], [6.535, 8.962, 6.125], [9.963, 1.967, 6.548], [4.356, 5.309, 8.389], [1.805, 2.463, 12.468], [9.2, 5.596, 5.45], [3.243, 2.572, 11.731], [2.998, 10.397, 10.2], [4.56, 8.074, 11.683], [9.652, 9.99, 9.135], [1.372, 5.433, 5.498], [4.016, 4.548, 5.379], [2.956, 5.472, 7.591], [5.168, 4.098, 7.665], [2.117, 0.875, 7.995], [9.772, 1.627, 12.915], [3.246, 7.139, 5.558], [9.157, 5.873, 8.623], [6.642, 4.976, 18.338], [4.267, 7.496, 24.621], [0.403, 6.017, 15.591], [0.77, 10.31, 24.576], [5.986, 8.397, 20.109], [4.089, 9.071, 20.95], [0.769, 3.69, 23.086], [4.27, 8.942, 23.099], [3.744, 1.189, 20.382], [6.021, 5.105, 22.605], [2.815, 5.426, 20.499], [9.353, 6.641, 19.25], [9.394, 7.928, 17.147], [4.268, 3.689, 23.089], [8.248, 5.701, 16.281], [7.67, 10.226, 16.77], [6.021, 10.355, 22.615], [0.768, 5.056, 24.561], [7.767, 10.31, 24.576], [7.771, 5.057, 24.562], [2.519, 5.104, 22.606], [9.781, 1.719, 19.034], [0.045, 0.31, 16.569], [0.393, 7.986, 19.282], [7.766, 2.252, 24.617], [4.472, 6.457, 20.169], [7.766, 7.497, 24.62], [0.762, 3.808, 20.977], [6.018, 6.352, 24.191], [5.876, 9.47, 16.487], [4.267, 2.25, 24.62], [0.769, 8.944, 23.102], [6.024, 4.932, 20.391], [9.475, 0.306, 20.64], [2.52, 2.575, 22.804], [9.519, 7.829, 22.81], [7.769, 8.943, 23.1], [9.518, 10.356, 22.62], [1.11, 5.22, 17.35], [6.018, 7.829, 22.809], [2.518, 10.356, 22.617], [9.518, 6.35, 24.192], [9.517, 1.108, 24.201], [2.518, 6.352, 24.191], [9.448, 9.696, 18.957], [1.092, 2.649, 19.286], [0.769, 2.252, 24.616], [9.719, 5.075, 20.481], [6.018, 1.104, 24.198], [6.167, 4.144, 15.953], [7.757, 6.707, 18.0], [7.385, 6.082, 13.542], [0.756, 9.113, 20.988], [2.116, 1.641, 17.781], [1.55, 6.998, 18.002], [2.18, 4.026, 16.166], [9.518, 2.577, 22.806], [4.273, 10.308, 24.573], [7.918, 4.225, 20.939], [4.27, 5.056, 24.562], [6.295, 8.067, 18.035], [6.026, 2.889, 19.524], [2.473, 0.938, 15.391], [7.342, 8.091, 13.402], [9.52, 5.104, 22.604], [6.017, 2.576, 22.805], [7.768, 3.691, 23.087], [2.519, 7.83, 22.809], [1.039, 1.106, 20.66], [5.933, 1.174, 20.611], [2.519, 1.107, 24.199], [7.68, 9.096, 21.026], [0.769, 7.496, 24.62], [10.351, 7.77, 15.586], [0.96, 6.426, 20.555], [4.225, 2.816, 14.641], [9.083, 0.578, 17.58], [4.746, 2.277, 17.257], [10.323, 4.232, 18.563], [6.487, 8.221, 15.18], [9.272, 8.208, 14.18], [8.934, 3.491, 14.356], [2.113, 10.195, 16.816], [2.392, 4.328, 18.848], [6.383, 3.185, 17.602], [4.232, 4.021, 21.04], [7.276, 1.17, 12.688], [1.456, 8.784, 15.739], [7.586, 4.746, 14.821], [1.215, 10.387, 12.275], [6.731, 3.175, 13.652], [5.616, 8.773, 12.636], [5.637, 0.446, 14.986], [3.881, 9.665, 16.902], [1.901, 9.634, 18.78], [7.034, 6.678, 20.067], [7.86, 1.345, 20.909], [3.177, 2.488, 16.198], [5.447, 1.734, 13.72], [2.57, 10.307, 20.536], [5.952, 10.301, 19.28]]}, "structure_after_r2SCAN": {"cell_angstrom": [10.5, 10.5, 30.0], "elements": "O Si Si O Si Si O O O O O O O O Si Si O Si O O Si O Si O O O O O O O O O Si Si Si Si O Si O O O O O O O O O Si Si Si O O Si O Si Si Si O O Si O Si O O O O O O O O Si O O O O Hf O Hf Hf O O Hf O O Hf O O O O O O O O O Hf O O O O Hf Hf O Hf Hf Hf O O Hf O Hf O O Hf Hf Hf O Hf O Hf Hf O Hf O O O O O O O O O O O O Hf O O Hf O O Hf Hf O O Nb O O Ta O O O O O Ta O Nb O O O Ta O O O O O O O O Ta Ta Ta O", "tags": "0011110101001001111010101000011110000011100111111000010001011110000010012121122121112112222211121212122112222122222112121111111221211112222112121111111111111111111111111111", "positions_angstrom": [[3.792, 8.636, 7.766], [7.759, 6.128, 6.033], [9.773, 1.106, 9.519], [8.115, 9.483, 11.856], [0.109, 8.664, 9.063], [2.072, 9.527, 11.193], [2.529, 9.743, 5.837], [4.021, 5.143, 9.927], [0.84, 8.974, 7.64], [9.684, 7.335, 9.125], [9.82, 1.981, 8.168], [0.315, 0.647, 6.148], [1.15, 8.545, 10.3], [5.934, 2.507, 5.742], [5.158, 8.145, 8.507], [7.484, 0.339, 11.298], [8.36, 3.565, 11.802], [3.181, 1.145, 9.192], [4.352, 1.509, 12.495], [5.305, 6.587, 8.125], [0.673, 1.44, 12.105], [7.894, 6.068, 7.644], [4.731, 5.188, 11.364], [7.062, 10.428, 5.697], [6.499, 2.962, 9.856], [6.581, 5.103, 5.585], [7.075, 1.338, 7.894], [5.059, 8.904, 5.459], [7.426, 7.683, 5.624], [5.034, 8.257, 10.116], [3.144, 8.704, 12.027], [6.199, 0.347, 10.283], [7.45, 4.077, 10.584], [0.003, 4.905, 6.172], [1.467, 10.311, 6.921], [2.9, 5.617, 5.966], [6.392, 8.9, 7.764], [5.436, 4.038, 6.05], [4.014, 3.989, 12.173], [4.44, 6.561, 12.118], [8.467, 1.288, 10.414], [0.161, 3.307, 6.018], [8.515, 2.015, 5.846], [6.344, 5.092, 11.194], [8.407, 2.89, 17.389], [0.442, 1.641, 10.508], [3.116, 2.437, 10.198], [8.79, 2.981, 13.225], [6.104, 1.525, 9.154], [7.073, 1.446, 6.276], [10.377, 5.223, 7.77], [4.625, 1.343, 8.474], [3.629, 8.592, 6.13], [8.573, 4.886, 9.747], [6.535, 8.962, 6.125], [9.963, 1.967, 6.548], [4.356, 5.309, 8.389], [1.867, 2.451, 12.529], [9.2, 5.596, 5.45], [3.316, 2.575, 11.807], [2.981, 10.414, 10.201], [4.618, 8.118, 11.702], [9.767, 10.023, 9.251], [1.372, 5.433, 5.498], [4.016, 4.548, 5.379], [2.956, 5.472, 7.591], [5.168, 4.098, 7.665], [2.117, 0.875, 7.995], [9.871, 1.781, 13.035], [3.246, 7.139, 5.558], [9.157, 5.873, 8.623], [6.984, 5.501, 18.405], [4.714, 8.105, 24.731], [0.795, 6.598, 15.868], [1.216, 10.919, 24.686], [6.449, 8.883, 20.217], [4.54, 9.671, 21.073], [1.216, 4.3, 23.196], [4.716, 9.551, 23.209], [4.188, 1.791, 20.469], [6.468, 5.714, 22.715], [3.288, 6.044, 20.62], [9.903, 7.184, 19.147], [9.468, 8.516, 16.986], [4.715, 4.299, 23.199], [8.64, 6.07, 16.317], [7.913, 10.896, 16.915], [6.468, 10.964, 22.725], [1.215, 5.665, 24.672], [8.213, 10.919, 24.686], [8.218, 5.666, 24.672], [2.966, 5.713, 22.716], [10.228, 2.216, 19.132], [0.344, 0.964, 16.593], [0.914, 8.535, 19.431], [8.213, 2.861, 24.727], [4.985, 7.064, 20.312], [8.213, 8.106, 24.73], [1.148, 4.374, 21.084], [6.464, 6.961, 24.302], [6.237, 9.92, 16.634], [4.713, 2.859, 24.73], [1.216, 9.553, 23.212], [6.499, 5.458, 20.477], [9.907, 0.812, 20.712], [2.966, 3.184, 22.914], [9.966, 8.438, 22.92], [8.215, 9.552, 23.21], [9.964, 10.965, 22.73], [1.654, 5.795, 17.513], [6.464, 8.438, 22.919], [2.965, 10.966, 22.727], [9.964, 6.96, 24.302], [9.964, 1.718, 24.311], [2.965, 6.961, 24.302], [9.912, 10.185, 19.005], [1.542, 3.196, 19.394], [1.215, 2.861, 24.726], [10.17, 5.668, 20.551], [6.465, 1.714, 24.308], [6.51, 4.555, 16.047], [8.178, 7.185, 18.029], [7.467, 6.343, 13.675], [1.198, 9.69, 21.108], [2.535, 2.184, 17.861], [2.182, 7.521, 18.282], [2.783, 4.64, 16.333], [9.964, 3.186, 22.916], [4.719, 10.917, 24.683], [8.373, 4.786, 21.052], [4.716, 5.665, 24.672], [6.705, 8.532, 18.151], [6.458, 3.411, 19.649], [2.871, 1.483, 15.492], [7.514, 8.355, 13.461], [9.966, 5.713, 22.714], [6.463, 3.186, 22.915], [8.214, 4.3, 23.197], [2.966, 8.439, 22.919], [1.481, 1.68, 20.79], [6.388, 1.673, 20.722], [2.965, 1.716, 24.309], [8.14, 9.652, 21.13], [1.215, 8.105, 24.73], [10.597, 8.271, 15.588], [1.362, 7.0, 20.746], [4.742, 3.258, 14.695], [9.448, 1.127, 17.681], [5.186, 2.68, 17.369], [10.821, 4.78, 18.661], [6.864, 8.699, 15.292], [9.547, 8.399, 14.108], [9.456, 4.216, 14.082], [2.49, 10.775, 16.933], [2.862, 4.859, 19.057], [6.793, 3.677, 17.709], [4.678, 4.641, 21.15], [7.121, 1.275, 12.576], [1.638, 9.363, 15.983], [7.96, 5.087, 14.915], [1.164, 10.396, 12.238], [7.423, 3.037, 14.166], [5.727, 8.736, 12.665], [5.763, 0.66, 15.043], [4.206, 10.123, 17.011], [2.324, 10.22, 18.918], [7.588, 7.191, 20.134], [8.313, 1.873, 20.99], [3.687, 3.024, 16.246], [5.745, 1.905, 13.765], [3.021, 10.915, 20.655], [6.377, 10.792, 19.404]]}, "run_times": ["melt and quench of 2 cells with the learned potential PET-MAD, 64 runs (172 atoms): 3,466 to 6,627 s each on 4 vCPUs (AMD EPYC, Intel Xeon).", "r²SCAN relaxation, 128 runs (172 atoms): 137 to 808 s each on 16 vCPUs (AMD EPYC, Intel Xeon).", "HSE06 single point, 4 runs (172 atoms): 474 to 618 s each on 16 vCPUs (AMD EPYC)."]}